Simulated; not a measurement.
{"formula": "Ag2MnSb2S6", "space_group": "C2/m", "property": "lattice thermal conductivity", "of": {"temperature_K": 300}, "method": {"name": "the phonons' Boltzmann equation with three-phonon, four-phonon and isotope scattering but none by electrons or spins, and wave-like tunnelling between branches, on forces from r²SCAN", "program": "The DFT code, phono3py 4.13 and FourPhonon 1.3, with our own scripts for the force constants", "known_error": "In our tests near 300 K, some in PBEsol, crystals that were too anharmonic for this method or had imaginary modes came out at 0.3 to 4 times the measured value."}, "notes": ["The crystal is taken as perfectly ordered, and any mixing of its elements on one kind of site, as in a solid solution, would usually lower the conductivity, and greatly if their masses differ widely.", "The forces are those of the antiferromagnetic state that was calculated, at 0 K. Heat that the spins carry is left out, and so is their scattering of phonons. That scattering would lower the lattice's part, above all where the spins are disordered. In r²SCAN the crystal has no gap, or one of under 0.1 eV. Heat that electrons carry, which is most of a good metal's, is left out, and so is their scattering of phonons. In our test, InAs, InSb and black phosphorus, whose calculated gaps are under 0.1 eV, came within 13% of their measured conductivities. Cu, TiC and θ-TaN came within 15% of the lattice's part in published calculations that have that scattering, but W was 4 times as high. Al was about 2 to 3.5 times as high as published even without it. TiN, HfN, TaC and NbC, which were checked for their high values, were 4 to 9 times as high as published lattice parts.", "An element's sites are numbered in the order in which the structure lists them.", "The supercells' electrons are smeared by 0.2 eV, which weakens any anomaly that comes from the Fermi surface.", "Wavevectors q are in the reciprocal axes of the conventional cell.", "The values leave out spin–orbit coupling.", "The remaining notes are on the crystal's structure and ground state.", "Without a U, r²SCAN can turn an insulating sulfide or selenide with moments into a metal, as r²SCAN did GaV₄S₈ in our tests, though most such metals had no gap in HSE06 either.", "r²SCAN can give a metal moments that are too large, or that the real one lacks, and can choose the wrong order."], "caution": "Some of these results are doubtful; see the notes after them.", "values": {"conductivity_W_per_m_K": null}, "structure": {"cell": {"a": 6.518, "b": 11.266, "c": 6.712, "beta": 109.91}, "sites": [["Ag", "4g", 0, 0.1695, 0], ["Mn", "2c", 0, 0, 0.5], ["Sb", "4h", 0, 0.333, 0.5], ["S", "4i", 0.2296, 0, 0.2616], ["S", "8j", 0.243, 0.1661, 0.7348]], "relaxed_in": "r²SCAN", "starting_structure": "a calculated one from the Alexandria database"}, "ground_state": {"method": "r²SCAN", "program": "dft", "energy_above_hull_meV_per_atom": 56, "magnetic_order": "antiferromagnetic", "kind_of_order_is_decided_in_this_method": false}, "notes_on_the_results": {"notes": ["The conductivity isn't settled, since at 300 K the calculated widths of its phonons are on average 8.0% of their frequencies, and we trust this perturbation theory only up to 8%. The fitted force constants give no imaginary phonon.", "The solution itself came to 1.05 W/(m K), as a mean over directions. That and the figures below may be far off, and count as no values. In our tests, crystals that were too anharmonic mostly came out at 0.4 to 0.9 times their measured conductivities, but CuI at 4 times. The force constants were fitted to the forces in 64 randomly displaced supercells, without the long-range forces of Born charges, which need a gap.", "By direction, the solution came to 1.30 W/(m K) along a, 1.03 along b and 0.82 along c.", "The heat capacity is 1.87 MJ/(m³ K). In displacements as large as classical thermal motion's, the cubic forces are 23% of the harmonic ones. The strongest bonds set that figure, which says little of a loosely held atom. Over all the modes, most of which carry little heat, the phonons' widths are on average 8.0% of their frequencies. Four-phonon collisions make 11% of the scattering of those that carry the heat.", "Half of the heat is carried by phonons below 40 cm⁻¹, and nine tenths below 154, in a spectrum that reaches 285. Half is carried by free paths of over 6.5 nm, in modes that hold 1.1% of the heat capacity. Half is carried by phonons that are faster than 2.0 km/s, and half by those that live longer than 3.3 ps. These medians follow whichever modes still carry the heat, so more scattering can raise them.", "By frequency, in steps of 20 cm⁻¹ from zero, the shares of the heat are 12, 37, 19, 7, 4, 5, 3, 3, 3 and 2%, with 4% above 200. By branch, counted from the lowest at each wavevector, the first 6 carry 18, 27, 24, 2, 2 and 2%, and the other 27 together 26%.", "These are the 8 modes with the largest shares of the heat on this mesh of 810 wavevectors, each with its number of equivalent wavevectors, its frequency, speed and lifetime, and their joint share: branch 3 at q = (1/9, 0, 0), ×2, 26 cm⁻¹, 4.2 km/s, 19 ps, 3.8%; branch 3 at q = (0, 0, 1/9), ×2, 23 cm⁻¹, 3.9 km/s, 21 ps, 3.5%; branch 2 at q = (0, 1/5, 1/9), ×4, 19 cm⁻¹, 2.2 km/s, 30 ps, 2.9%; branch 2 at q = (1/9, 0, −1/9), ×2, 15 cm⁻¹, 2.2 km/s, 43 ps, 2.4%; branch 3 at q = (0, 1/5, 0), ×2, 26 cm⁻¹, 4.2 km/s, 11 ps, 2.3%; branch 3 at q = (1/9, 1/5, −1/9), ×4, 36 cm⁻¹, 3.7 km/s, 6.5 ps, 1.7%; branch 2 at q = (1/9, 1/5, 0), ×4, 21 cm⁻¹, 2.4 km/s, 16 ps, 1.7%; branch 3 at q = (1/9, 1/5, 0), ×4, 36 cm⁻¹, 3.9 km/s, 5.6 ps, 1.6%. The modes nearest Γ also stand for the longer waves that the mesh misses, so their shares, and those of the lowest frequencies, depend on the mesh.", "It would be 8% higher without four-phonon scattering, the same with one isotope of each element, and the same by relaxation times. Tunnelling between modes gives 34% of it, or 0.35 W/(m K), which is left out of the shares of the heat above. Our own correction for the longest sound waves, which phono3py's mesh samples poorly, gives 8% of the conductivity. In grains of 100 nm, whose walls scatter every phonon, it is 0.95 W/(m K), or 90% as much. That includes 0.35 W/(m K) of tunnelling, which was calculated again with the walls' scattering added to the modes' widths. Of the heat in those grains, tunnelling aside, half is carried below 46 cm⁻¹ and nine tenths below 164, and the lowest three branches carry 65%. With tunnelling, the conductivity within such a grain is 1.17 W/(m K) along a, 0.94 along b and 0.73 along c. Tunnelling isn't calculated again for the mean values without four-phonon scattering and with one isotope of each element, but is held at 0.35 W/(m K).", "By the fitted force constants, the lowest optical mode at Γ is 63 cm⁻¹, moving the atoms mostly along a, with 90% of its kinetic energy on Ag; and the lowest mode of the waves that double the cell, at q = (0, 0, 1/2), is 34 cm⁻¹, moving the atoms mostly along b, with 53% of its kinetic energy on Sb and 40% on S (25% on S2 and 14% on S1). Under 40 cm⁻¹ the fit can be off by tens of cm⁻¹, and can hide a weak instability. A mode can be low because its atoms are heavy, so these shares needn't show which atom is held most loosely.", "At 300 K its phonons are strongly damped. Heat then also shifts their frequencies, which is left out, and can change the value by a third or more.", "A separate calculation of its harmonic spectrum, by frozen waves, found no imaginary mode at its own wavevectors.", "The remaining notes are on the crystal's structure and ground state.", "The magnetic order is undecided, since the lowest states are too close to rank with confidence."]}, "run_times": {"this_property": ["Drawing of randomly displaced supercells: 2 s on 4 vCPUs (Intel Xeon).", "r²SCAN single point, 68 runs (spin-polarised): from 50 s (66 atoms, 16 k-points) to 6.1 min (110 atoms, 16 k-points) on 16 vCPUs, summing to 2.3 h.", "phono3py and FourPhonon, phonon Boltzmann transport with three-phonon scattering and randomly sampled four-phonon processes, after a fit of force constants to given forces (11 atoms, 810 three-phonon q-points): 5.7 min on 16 vCPUs (Intel Xeon).", "Together these used 39 vCPU-hours."]}}